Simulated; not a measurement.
{"formula": "Sr12P5N2", "space_group": "C2/m", "property": "orbital make-up of the electronic states", "method": {"name": "r²SCAN+rVV10, with Löwdin's projections of the states", "program": "our DFT code", "known_error": "In our tests on 61 crystals, our DFT code and VASP agreed within 0.05 eV on a centre and 1 point on a share nine times in ten, but another choice of orbitals often changes a share by 10 to 60% of itself, and typically moves a centre by 0.1 eV, or by 0.3 for an early metal's d and 0.7 for a metal's p."}, "notes": ["Our DFT code projects the states on free atoms' orbitals, made orthogonal by Löwdin's method, and our own script averages over energy, so counts and shares are approximate.", "A shell's centre is the mean energy of the middle 80% of its filled states, over all its element's atoms, and its marks are the means around their 10% and 90% points. Its count includes its share of the bonds, so a formally empty shell has one too.", "What a shell has below the lowest energy that is counted, as in the 2s bands of N, O and F, is left out, so its count can be short.", "Energies are from the Fermi level, and states are counted down to −12 eV. A shell may have gaps between its marks, so its centre is a mean and needn't be a level. Weight in a distant band can pull a mark far out, and the centre too.", "Densities of states are of both spins, and are converged to about 5%, except beside narrow peaks and in dips. Those at the Fermi level are averaged over about 0.1 eV, so beside a steep edge they take in its tail.", "The rest of the states lies in shells that aren't named, such as most elements' outer s, or in no orbital, as between the atoms. Most metals' empty p shells aren't projected on, so their neighbours' counts and shares take in part of that weight.", "The empty d shell of Sr is projected on for the shares, and not for the counts.", "The d shell of Sr is wide enough to take in part of the neighbours' states, so its weight at the Fermi level can be too high.", "The remaining notes are on the crystal's structure and ground state.", "r²SCAN+rVV10 can give a metal moments that are too large, or that the real one lacks, and can choose the wrong order."], "caution": "The crystal's structure or ground state is in some doubt; see the notes after the results.", "values": {"filled_shells": {"P 3p": {"electrons_per_atom": 4.9, "centre_eV": -2.37, "lower_mark_eV": -3.1, "upper_mark_eV": -1.9}, "N 2p": {"electrons_per_atom": 4.8, "centre_eV": -2.15, "lower_mark_eV": -2.9, "upper_mark_eV": -1.8}}, "states_at_the_fermi_level_per_eV_per_atom": 0.19, "mean_states_per_eV_per_atom_in_ranges_from_the_fermi_level": {"−1.5 to 0 eV": 0.11, "−0.3 to 0 eV": 0.26, "0 to 0.3 eV": 0.27, "0 to 1.5 eV": 0.59}, "shares_at_the_fermi_level_percent": {"Sr 4d": 64, "P 3p": 10, "N 2p": 2, "the rest": 23}, "states_at_the_fermi_level_per_eV_per_atom_of_its_element": {"Sr 4d": 0.2, "P 3p": 0.076, "N 2p": 0.032}}, "structure": {"cell": {"a": 16.707, "b": 7.734, "c": 9.554, "beta": 106.54}, "sites": [["Sr", "4i", 0.0046, 0, 0.3206], ["Sr", "4i", 0.4991, 0, 0.3115], ["Sr", "8j", 0.1499, 0.251, 0.0717], ["Sr", "8j", 0.1642, 0.2592, 0.5851], ["P", "2a", 0, 0, 0], ["P", "4i", 0.3067, 0, 0.1506], ["P", "4i", 0.314, 0, 0.6606], ["N", "4h", 0, 0.2472, 0.5]], "relaxed_in": "r²SCAN+rVV10", "starting_structure": "a calculated one from the Alexandria database"}, "ground_state": {"method": "r²SCAN+rVV10", "program": "our DFT code", "energy_above_hull_meV_per_atom": 57, "magnetic_order": "ferromagnetic", "kind_of_order_is_decided_in_this_method": false}, "notes_on_the_results": {"notes": ["Within 1.5 eV of the Fermi level the density of states, per eV and atom and averaged over about 0.1 eV, is highest (1.00) at +1.05 eV. Unaveraged, it is under 0.002, as in a gap or a very light band, from about −1.63 to −1.28 eV.", "The remaining notes are on the crystal's structure and ground state.", "The magnetic order is undecided, since a rougher run with opposed spins, which are slight within the atomic spheres, ended near or below parallel spins and wasn't followed up."]}, "run_times": {"this_property": ["Our DFT code, r²SCAN+rVV10 single point with density of states, 2 runs (19 atoms, 100 k-points, 700-point k-mesh for the density of states, spin-polarised): 3.4 to 4.5 min each on 16 vCPUs (AMD EPYC).", "Of these, the runs added for the analysis of the shells (methods run: r²SCAN+rVV10) used 54 vCPU-minutes.", "Of these, the runs added for the analysis of the Fermi level (methods run: r²SCAN+rVV10) used 73 vCPU-minutes.", "A calculation may also rest on runs that weren't added for it."]}}